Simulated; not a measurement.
{"material": "amorphous P₀.₇Si₀.₃O₂.₃₅ on Ge", "family": "amorphous insulators on silicon, germanium and other cubic channels", "design": {"channel": "Ge", "host": "P", "guest": "Si", "share": 0.3, "nitrogen": 0}, "what": "one periodic stack of amorphous P₀.₇Si₀.₃O₂.₃₅ and Ge(001), with two interfaces", "formula": "Ge88O110P28Si12", "method": "A stack is periodic, with two abrupt interfaces on Ge(001), and has no native oxide, interlayer, hydrogen or fixed charge. The insulator has just enough extra anions to take the electrons of the faces' cut bonds. The insulator was melted and quenched between the faces by the learned potential PET-MAD, with every mass set to 25 u, under restraints that keep the channel whole, its back bonds free of anions, the anions apart and the film unpolarised. Then r²SCAN relaxed it for up to about eight steps at one k-point, with the channel's inner planes held, and lined up the two sides by the potentials at their atoms. The insulator's edges are medians over 5 cells of the glass alone, which PET-MAD quenched and r²SCAN relaxed. They are from PBE0 with 1/ε∞ of exact exchange, in one snapshot of PET-MAD's zero-point and 300 K vibrations. The channel's edges are HSE06's at r²SCAN's lattice, with the valence edge raised as spin–orbit coupling raises r²SCAN's. The code is our DFT code, but for the channel's lattice and spin–orbit shift and the glass's ε∞, which are VASP's.", "check_against_measurements": {"summary": "This method failed its check, against internal photoemission from one group on 12 channels and photoemission from seven groups on silicon. Between channels, a change in the insulator's conduction edge over the channel's valence edge was 0.68 eV off (root mean square), where 0.5 was allowed and predicting no change gives 0.70. A change of insulator was 0.69 eV off for electrons, against 0.64, and 0.87 for holes, against 0.92. Without silica, both were about twice as far off as predicting no change. Against internal photoemission, the conduction edges of insulators other than silica lay 0.5 eV too low on silicon, on average, and 0.5 eV too high on germanium. Barriers for holes were 0.7 eV too high on average, and Al₂O₃'s and HfO₂'s on silicon 0.9 to 2.3 eV too high. Nine of the alloy channels weren't compared, SiGe among them. The channel's gap, which the barrier for electrons subtracts, is unchecked, as are the density, the permittivity and the bonds.", "properties": {}}, "caveats": ["The potential feels no long-range field, and it sets where the ions near the interface end up, and so the interface's dipole. Melting eight pairs again in r²SCAN moved their mean barriers by up to 0.7 eV, and the standard errors leave that out.", "A stack has a gap if r²SCAN gives it over 0.3 eV at its one k-point. The others are averaged in, and the mean is unsound if they are the majority.", "By our own rule, a cell is partly crystallised if its cations' strongest Bragg peak is over half a perfect crystal's. Glassy ones have 0.15 to 0.4 of it, and some lie between.", "The hybrid's gaps of these glasses can miss those of real films by about 2 eV either way. Silica's is 9.9 eV against a measured 8.9 (Afanas'ev and Stesmans, 2000)."], "this_stack": {"electron_barrier_ev": null, "hole_barrier_ev": null, "r2scan_gap_at_one_k_point_ev": 0.07}, "mean_of_all_stacks": {"electron_barrier_ev": null, "hole_barrier_ev": null, "percent_with_a_gap": 30.0}, "partly_crystallised": false, "strongest_bragg_peak_of_the_cations": 0.183, "mean_atom_of_the_channel_faces": {"bonds_to_insulator_anions": 2.188, "bonds_to_insulator_cations": 0.0, "bonds_along_the_face": 0.0, "share_with_under_four_bonds": 0.062}, "largest_force_left_ev_angstrom": 0.095, "quench_ps": 13.8, "structure_from_learned_potential": {"lattice_angstrom": [[11.361, 0.0, 0.0], [0.0, 11.361, 0.0], [0.0, 0.0, 36.816]], "sites_fractional": [["Ge", 0.0181, 0.0353, 0.3796], ["Ge", 0.2172, 0.2515, 0.3817], ["Ge", 0.0254, 0.5519, 0.3876], ["Ge", 0.2512, 0.7344, 0.3848], ["Ge", 0.4529, 0.0657, 0.4031], ["Ge", 0.7485, 0.2302, 0.3941], ["Ge", 0.5459, 0.4968, 0.3961], ["Ge", 0.7329, 0.7818, 0.3713], ["Ge", 0.1124, 0.398, 0.3462], ["Ge", 0.3717, 0.1443, 0.3457], ["Ge", 0.1303, 0.8767, 0.3488], ["Ge", 0.4009, 0.624, 0.3511], ["Ge", 0.6491, 0.3647, 0.3495], ["Ge", 0.8672, 0.1366, 0.3444], ["Ge", 0.5909, 0.9104, 0.344], ["Ge", 0.8741, 0.6367, 0.3465], ["Ge", 0.0017, 0.2567, 0.3082], ["Ge", 0.2547, 0.0006, 0.3097], ["Ge", 0.0045, 0.755, 0.3086], ["Ge", 0.2605, 0.5059, 0.3108], ["Ge", 0.5077, 0.2597, 0.3093], ["Ge", 0.7488, 0.0008, 0.3077], ["Ge", 0.5034, 0.7535, 0.308], ["Ge", 0.7555, 0.5016, 0.3094], ["Ge", 0.125, 0.125, 0.27], ["Ge", 0.375, 0.375, 0.27], ["Ge", 0.125, 0.625, 0.27], ["Ge", 0.375, 0.875, 0.27], ["Ge", 0.625, 0.125, 0.27], ["Ge", 0.875, 0.375, 0.27], ["Ge", 0.625, 0.625, 0.27], ["Ge", 0.875, 0.875, 0.27], ["Ge", 0.0, 0.0, 0.2314], ["Ge", 0.25, 0.25, 0.2314], ["Ge", 0.0, 0.5, 0.2314], ["Ge", 0.25, 0.75, 0.2314], ["Ge", 0.5, 0.0, 0.2314], ["Ge", 0.75, 0.25, 0.2314], ["Ge", 0.5, 0.5, 0.2314], ["Ge", 0.75, 0.75, 0.2314], ["Ge", 0.125, 0.375, 0.1929], ["Ge", 0.375, 0.125, 0.1929], ["Ge", 0.125, 0.875, 0.1929], ["Ge", 0.375, 0.625, 0.1929], ["Ge", 0.625, 0.375, 0.1929], ["Ge", 0.875, 0.125, 0.1929], ["Ge", 0.625, 0.875, 0.1929], ["Ge", 0.875, 0.625, 0.1929], ["Ge", 0.0, 0.25, 0.1543], ["Ge", 0.25, 0.0, 0.1543], ["Ge", 0.0, 0.75, 0.1543], ["Ge", 0.25, 0.5, 0.1543], ["Ge", 0.5, 0.25, 0.1543], ["Ge", 0.75, 0.0, 0.1543], ["Ge", 0.5, 0.75, 0.1543], ["Ge", 0.75, 0.5, 0.1543], ["Ge", 0.125, 0.125, 0.1157], ["Ge", 0.375, 0.375, 0.1157], ["Ge", 0.125, 0.625, 0.1157], ["Ge", 0.375, 0.875, 0.1157], ["Ge", 0.625, 0.125, 0.1157], ["Ge", 0.875, 0.375, 0.1157], ["Ge", 0.625, 0.625, 0.1157], ["Ge", 0.875, 0.875, 0.1157], ["Ge", 0.0061, 0.9929, 0.0796], ["Ge", 0.2535, 0.2501, 0.0766], ["Ge", 0.0007, 0.5049, 0.0763], ["Ge", 0.2541, 0.7451, 0.0761], ["Ge", 0.501, 0.0002, 0.0743], ["Ge", 0.7482, 0.2525, 0.0757], ["Ge", 0.5086, 0.4919, 0.0762], ["Ge", 0.7554, 0.745, 0.0769], ["Ge", 0.1361, 0.3872, 0.0401], ["Ge", 0.3675, 0.1226, 0.0348], ["Ge", 0.1028, 0.8492, 0.0411], ["Ge", 0.3882, 0.6207, 0.0376], ["Ge", 0.6059, 0.3511, 0.0335], ["Ge", 0.8849, 0.1205, 0.0437], ["Ge", 0.6388, 0.8742, 0.0386], ["Ge", 0.8674, 0.6134, 0.0352], ["Ge", 0.0125, 0.2506, 0.0093], ["Ge", 0.225, 0.981, 0.0051], ["Ge", 0.9597, 0.7537, 0.9905], ["Ge", 0.2865, 0.4727, 0.9982], ["Ge", 0.4518, 0.2365, 0.9813], ["Ge", 0.7848, 0.9855, 0.0029], ["Ge", 0.5417, 0.725, 0.001], ["Ge", 0.7209, 0.501, 0.998], ["O", 0.7804, 0.6625, 0.8911], ["O", 0.4302, 0.2842, 0.7553], ["P", 0.6449, 0.4682, 0.8202], ["P", 0.9127, 0.3791, 0.4377], ["P", 0.8532, 0.7665, 0.9109], ["O", 0.5765, 0.6494, 0.5487], ["O", 0.7847, 0.5746, 0.6383], ["P", 0.5121, 0.3503, 0.5787], ["O", 0.1361, 0.0546, 0.8362], ["P", 0.3787, 0.2875, 0.5146], ["O", 0.9603, 0.7749, 0.8816], ["O", 0.5153, 0.8187, 0.7092], ["O", 0.7842, 0.5807, 0.5663], ["O", 0.9885, 0.4935, 0.4307], ["P", 0.386, 0.8439, 0.9494], ["O", 0.1246, 0.718, 0.8429], ["O", 0.5746, 0.6505, 0.6357], ["O", 0.5857, 0.2458, 0.9559], ["O", 0.5448, 0.017, 0.8307], ["P", 0.8161, 0.6171, 0.7845], ["O", 0.9081, 0.7078, 0.9443], ["P", 0.229, 0.9303, 0.7333], ["P", 0.0071, 0.7577, 0.616], ["O", 0.8353, 0.6523, 0.8263], ["O", 0.2998, 0.4112, 0.8818], ["O", 0.7019, 0.0486, 0.9678], ["P", 0.8325, 0.5736, 0.8622], ["O", 0.3358, 0.9237, 0.8213], ["O", 0.4968, 0.3109, 0.5361], ["O", 0.318, 0.0017, 0.4182], ["O", 0.8255, 0.858, 0.4546], ["O", 0.5963, 0.3519, 0.8171], ["O", 0.489, 0.9142, 0.772], ["O", 0.1546, 0.9945, 0.9621], ["O", 0.5061, 0.7954, 0.8291], ["O", 0.5829, 0.0453, 0.4931], ["O", 0.6213, 0.441, 0.5763], ["O", 0.0248, 0.6804, 0.7187], ["O", 0.1502, 0.6404, 0.7781], ["O", 0.0093, 0.4853, 0.9613], ["O", 0.6071, 0.5025, 0.4411], ["P", 0.0975, 0.7669, 0.8811], ["O", 0.9002, 0.897, 0.9851], ["P", 0.9165, 0.8644, 0.4229], ["O", 0.0109, 0.7763, 0.6601], ["O", 0.1243, 0.8705, 0.7113], ["O", 0.9868, 0.7558, 0.4177], ["P", 0.4183, 0.0764, 0.9115], ["O", 0.9546, 0.1055, 0.9378], ["O", 0.7848, 0.467, 0.9534], ["P", 0.4747, 0.9238, 0.8153], ["O", 0.4109, 0.3575, 0.4753], ["O", 0.889, 0.3148, 0.9856], ["O", 0.2634, 0.2767, 0.4288], ["O", 0.8389, 0.8892, 0.3875], ["O", 0.3136, 0.8207, 0.7424], ["O", 0.629, 0.4369, 0.6604], ["O", 0.8681, 0.7774, 0.6073], ["P", 0.6531, 0.4448, 0.7036], ["O", 0.1724, 0.955, 0.7722], ["O", 0.3839, 0.9354, 0.9191], ["O", 0.1168, 0.214, 0.9748], ["O", 0.1567, 0.8744, 0.8919], ["O", 0.4223, 0.4017, 0.4086], ["Si", 0.1018, 0.1576, 0.8648], ["O", 0.507, 0.79, 0.9552], ["O", 0.4537, 0.2682, 0.6857], ["O", 0.9817, 0.9831, 0.4251], ["P", 0.1839, 0.361, 0.7203], ["O", 0.5551, 0.9761, 0.427], ["O", 0.1227, 0.1378, 0.3925], ["P", 0.1926, 0.6647, 0.9444], ["O", 0.5573, 0.574, 0.8225], ["O", 0.3805, 0.3732, 0.9754], ["Si", 0.7143, 0.7652, 0.4546], ["Si", 0.7076, 0.514, 0.4725], ["O", 0.6742, 0.4813, 0.5141], ["P", 0.2981, 0.9001, 0.4475], ["P", 0.6551, 0.5495, 0.5513], ["Si", 0.8937, 0.1923, 0.9078], ["O", 0.8501, 0.3621, 0.3994], ["O", 0.2847, 0.0307, 0.7163], ["O", 0.1045, 0.4667, 0.7328], ["P", 0.4549, 0.8132, 0.7435], ["O", 0.325, 0.353, 0.8151], ["O", 0.2117, 0.6865, 0.6794], ["Si", 0.0558, 0.586, 0.75], ["O", 0.2394, 0.5463, 0.9556], ["P", 0.9089, 0.4071, 0.9539], ["Si", 0.4655, 0.6736, 0.8098], ["Si", 0.8464, 0.6328, 0.603], ["Si", 0.317, 0.2621, 0.7809], ["O", 0.366, 0.1105, 0.8772], ["P", 0.3923, 0.3065, 0.4372], ["O", 0.4696, 0.6949, 0.7661], ["O", 0.0959, 0.8251, 0.5974], ["O", 0.1196, 0.7308, 0.9717], ["O", 0.9905, 0.6184, 0.6089], ["O", 0.2302, 0.2974, 0.592], ["O", 0.6365, 0.6213, 0.9811], ["O", 0.6799, 0.5844, 0.6982], ["O", 0.3057, 0.7415, 0.9349], ["O", 0.6788, 0.7272, 0.4134], ["O", 0.3131, 0.4208, 0.7172], ["O", 0.7701, 0.7143, 0.7635], ["O", 0.7538, 0.1766, 0.9087], ["O", 0.7326, 0.5045, 0.7883], ["O", 0.2025, 0.5204, 0.5743], ["O", 0.3768, 0.1383, 0.9469], ["O", 0.8124, 0.4216, 0.4639], ["O", 0.3351, 0.6397, 0.8224], ["P", 0.5411, 0.9514, 0.47], ["O", 0.7404, 0.3708, 0.7206], ["O", 0.9587, 0.1688, 0.8692], ["O", 0.1828, 0.9009, 0.464], ["O", 0.2885, 0.3756, 0.5298], ["O", 0.5385, 0.2532, 0.6024], ["O", 0.1983, 0.2896, 0.7572], ["O", 0.7857, 0.8742, 0.9129], ["O", 0.3106, 0.1304, 0.7946], ["O", 0.921, 0.3309, 0.9187], ["O", 0.1646, 0.488, 0.8315], ["O", 0.7252, 0.4873, 0.8558], ["O", 0.4062, 0.4354, 0.5843], ["Si", 0.0969, 0.1109, 0.9446], ["O", 0.3284, 0.7846, 0.4246], ["O", 0.9441, 0.5188, 0.8709], ["P", 0.2408, 0.3831, 0.8479], ["O", 0.5546, 0.0662, 0.9126], ["P", 0.4317, 0.343, 0.7165], ["O", 0.3485, 0.1674, 0.5053], ["O", 0.9341, 0.559, 0.7724], ["O", 0.7537, 0.6481, 0.4749], ["O", 0.4717, 0.1983, 0.4314], ["O", 0.1429, 0.298, 0.6889], ["P", 0.1053, 0.7471, 0.6903], ["P", 0.6573, 0.5759, 0.6546], ["O", 0.1523, 0.1423, 0.9055], ["O", 0.1654, 0.6106, 0.397], ["O", 0.5262, 0.4468, 0.7221], ["O", 0.1479, 0.2813, 0.8473], ["P", 0.2651, 0.408, 0.5746], ["O", 0.4067, 0.9135, 0.4744], ["O", 0.6048, 0.8294, 0.4741], ["Si", 0.1963, 0.62, 0.8187], ["Si", 0.2365, 0.0185, 0.8074], ["Si", 0.654, 0.135, 0.937], ["O", 0.9755, 0.2759, 0.4507], ["O", 0.3446, 0.8846, 0.9865], ["O", 0.1315, 0.6543, 0.9066]]}, "structure_after_r2scan": {"lattice_angstrom": [[11.361, 0.0, 0.0], [0.0, 11.361, 0.0], [0.0, 0.0, 36.816]], "sites_fractional": [["Ge", 0.0156, 0.0279, 0.3799], ["Ge", 0.1994, 0.253, 0.3816], ["Ge", 0.0022, 0.6113, 0.3995], ["Ge", 0.254, 0.7334, 0.3834], ["Ge", 0.4375, 0.0662, 0.4071], ["Ge", 0.7524, 0.2347, 0.3962], ["Ge", 0.5392, 0.4903, 0.3946], ["Ge", 0.7274, 0.7728, 0.3705], ["Ge", 0.0991, 0.4052, 0.3469], ["Ge", 0.3654, 0.1417, 0.3474], ["Ge", 0.1312, 0.8748, 0.3484], ["Ge", 0.3999, 0.6208, 0.3497], ["Ge", 0.643, 0.3562, 0.3503], ["Ge", 0.8665, 0.1365, 0.3457], ["Ge", 0.5915, 0.91, 0.3447], ["Ge", 0.8727, 0.6297, 0.3451], ["Ge", 0.0016, 0.255, 0.3088], ["Ge", 0.2521, 0.0005, 0.3095], ["Ge", 0.0039, 0.7545, 0.3085], ["Ge", 0.256, 0.5006, 0.311], ["Ge", 0.5029, 0.2562, 0.3098], ["Ge", 0.7489, 0.0017, 0.3084], ["Ge", 0.5029, 0.7549, 0.3081], ["Ge", 0.7481, 0.4932, 0.3098], ["Ge", 0.125, 0.125, 0.27], ["Ge", 0.375, 0.375, 0.27], ["Ge", 0.125, 0.625, 0.27], ["Ge", 0.375, 0.875, 0.27], ["Ge", 0.625, 0.125, 0.27], ["Ge", 0.875, 0.375, 0.27], ["Ge", 0.625, 0.625, 0.27], ["Ge", 0.875, 0.875, 0.27], ["Ge", 0.0, 0.0, 0.2314], ["Ge", 0.25, 0.25, 0.2314], ["Ge", 0.0, 0.5, 0.2314], ["Ge", 0.25, 0.75, 0.2314], ["Ge", 0.5, 0.0, 0.2314], ["Ge", 0.75, 0.25, 0.2314], ["Ge", 0.5, 0.5, 0.2314], ["Ge", 0.75, 0.75, 0.2314], ["Ge", 0.125, 0.375, 0.1929], ["Ge", 0.375, 0.125, 0.1929], ["Ge", 0.125, 0.875, 0.1929], ["Ge", 0.375, 0.625, 0.1929], ["Ge", 0.625, 0.375, 0.1929], ["Ge", 0.875, 0.125, 0.1929], ["Ge", 0.625, 0.875, 0.1929], ["Ge", 0.875, 0.625, 0.1929], ["Ge", 0.0, 0.25, 0.1543], ["Ge", 0.25, 0.0, 0.1543], ["Ge", 0.0, 0.75, 0.1543], ["Ge", 0.25, 0.5, 0.1543], ["Ge", 0.5, 0.25, 0.1543], ["Ge", 0.75, 0.0, 0.1543], ["Ge", 0.5, 0.75, 0.1543], ["Ge", 0.75, 0.5, 0.1543], ["Ge", 0.125, 0.125, 0.1157], ["Ge", 0.375, 0.375, 0.1157], ["Ge", 0.125, 0.625, 0.1157], ["Ge", 0.375, 0.875, 0.1157], ["Ge", 0.625, 0.125, 0.1157], ["Ge", 0.875, 0.375, 0.1157], ["Ge", 0.625, 0.625, 0.1157], ["Ge", 0.875, 0.875, 0.1157], ["Ge", 0.0026, 0.9944, 0.0798], ["Ge", 0.2512, 0.2513, 0.0771], ["Ge", 0.9973, 0.5073, 0.0767], ["Ge", 0.2492, 0.7478, 0.0764], ["Ge", 0.4968, 0.0016, 0.0751], ["Ge", 0.7444, 0.255, 0.0763], ["Ge", 0.5039, 0.4941, 0.0761], ["Ge", 0.7516, 0.7467, 0.0771], ["Ge", 0.1289, 0.3855, 0.0408], ["Ge", 0.3585, 0.1189, 0.035], ["Ge", 0.0937, 0.846, 0.0415], ["Ge", 0.3766, 0.6202, 0.0373], ["Ge", 0.5971, 0.3481, 0.0344], ["Ge", 0.8763, 0.1191, 0.0441], ["Ge", 0.6289, 0.8732, 0.0389], ["Ge", 0.8603, 0.6121, 0.0356], ["Ge", 0.0046, 0.2494, 0.0107], ["Ge", 0.2135, 0.9769, 0.0064], ["Ge", 0.9479, 0.7532, 0.9925], ["Ge", 0.2731, 0.4731, 0.9986], ["Ge", 0.4391, 0.2355, 0.9836], ["Ge", 0.7735, 0.9845, 0.0041], ["Ge", 0.5288, 0.7244, 0.0019], ["Ge", 0.7091, 0.4999, 0.0009], ["O", 0.7405, 0.6747, 0.8945], ["O", 0.3647, 0.2967, 0.7494], ["P", 0.5902, 0.4575, 0.8262], ["P", 0.9105, 0.3883, 0.4361], ["P", 0.8279, 0.7674, 0.9142], ["O", 0.544, 0.6384, 0.5376], ["O", 0.7225, 0.5918, 0.6375], ["P", 0.4766, 0.3499, 0.5766], ["O", 0.1084, 0.0489, 0.8373], ["P", 0.3513, 0.2801, 0.5116], ["O", 0.9325, 0.7621, 0.8842], ["O", 0.453, 0.8148, 0.7031], ["O", 0.7441, 0.5827, 0.5655], ["O", 0.9769, 0.51, 0.4346], ["P", 0.3685, 0.8377, 0.9498], ["O", 0.0827, 0.708, 0.8417], ["O", 0.5103, 0.6508, 0.6239], ["O", 0.5705, 0.243, 0.9574], ["O", 0.5168, 0.0009, 0.8259], ["P", 0.7565, 0.5955, 0.7877], ["O", 0.8782, 0.7053, 0.9476], ["P", 0.1774, 0.9298, 0.7326], ["P", 0.9656, 0.7474, 0.6172], ["O", 0.7795, 0.6484, 0.8279], ["O", 0.2782, 0.4103, 0.8816], ["O", 0.6841, 0.0466, 0.9704], ["P", 0.7717, 0.5775, 0.8655], ["O", 0.3019, 0.9262, 0.8172], ["O", 0.4651, 0.3037, 0.535], ["O", 0.3043, 0.0051, 0.4248], ["O", 0.8139, 0.8524, 0.4551], ["O", 0.5465, 0.3395, 0.8301], ["O", 0.4481, 0.9042, 0.7669], ["O", 0.1382, 0.9902, 0.9642], ["O", 0.4622, 0.783, 0.8236], ["O", 0.5713, 0.0258, 0.4994], ["O", 0.5835, 0.4424, 0.5735], ["O", 0.964, 0.6844, 0.7222], ["O", 0.0979, 0.6136, 0.7772], ["O", 0.9924, 0.4862, 0.9628], ["O", 0.605, 0.4899, 0.4393], ["P", 0.069, 0.7572, 0.8806], ["O", 0.8914, 0.898, 0.9875], ["P", 0.9076, 0.8607, 0.4248], ["O", 0.9605, 0.7708, 0.6613], ["O", 0.0705, 0.8696, 0.7119], ["O", 0.9815, 0.7487, 0.4254], ["P", 0.4018, 0.0735, 0.9134], ["O", 0.9379, 0.1042, 0.9413], ["O", 0.7683, 0.4616, 0.9559], ["P", 0.4393, 0.9141, 0.8103], ["O", 0.3879, 0.3613, 0.4754], ["O", 0.8785, 0.3146, 0.9885], ["O", 0.2498, 0.28, 0.428], ["O", 0.8435, 0.8717, 0.3877], ["O", 0.2612, 0.8198, 0.7416], ["O", 0.5671, 0.4471, 0.6554], ["O", 0.8317, 0.7773, 0.6054], ["P", 0.5684, 0.4671, 0.6988], ["O", 0.1257, 0.956, 0.772], ["O", 0.3656, 0.9322, 0.9205], ["O", 0.1062, 0.2111, 0.9757], ["O", 0.1304, 0.8647, 0.8901], ["O", 0.407, 0.4117, 0.4094], ["Si", 0.0796, 0.1502, 0.8667], ["O", 0.4893, 0.7827, 0.9554], ["O", 0.3908, 0.2615, 0.6807], ["O", 0.9778, 0.9743, 0.4267], ["P", 0.1053, 0.3471, 0.7212], ["O", 0.543, 0.9789, 0.4313], ["O", 0.12, 0.1294, 0.3935], ["P", 0.1741, 0.66, 0.9435], ["O", 0.501, 0.5554, 0.8149], ["O", 0.3667, 0.372, 0.9771], ["Si", 0.7042, 0.7552, 0.4547], ["Si", 0.7021, 0.5021, 0.4715], ["O", 0.6616, 0.4669, 0.5125], ["P", 0.2908, 0.8906, 0.449], ["P", 0.6234, 0.543, 0.5465], ["Si", 0.8764, 0.189, 0.9108], ["O", 0.843, 0.3787, 0.3989], ["O", 0.2328, 0.0296, 0.7153], ["O", 0.0288, 0.4608, 0.7272], ["P", 0.4018, 0.8073, 0.7387], ["O", 0.2885, 0.3571, 0.814], ["O", 0.1538, 0.6754, 0.6852], ["Si", 0.9946, 0.5771, 0.7495], ["O", 0.2225, 0.5433, 0.9557], ["P", 0.8935, 0.4053, 0.9562], ["Si", 0.4174, 0.6633, 0.8038], ["Si", 0.7989, 0.6347, 0.6028], ["Si", 0.2645, 0.2711, 0.7794], ["O", 0.3513, 0.1089, 0.879], ["P", 0.3773, 0.3124, 0.4363], ["O", 0.4168, 0.6872, 0.7603], ["O", 0.0641, 0.8039, 0.6], ["O", 0.1007, 0.7276, 0.9703], ["O", 0.9394, 0.6083, 0.6124], ["O", 0.1786, 0.3194, 0.5934], ["O", 0.6242, 0.619, 0.9838], ["O", 0.5872, 0.6061, 0.6914], ["O", 0.2865, 0.7381, 0.9343], ["O", 0.676, 0.7181, 0.4131], ["O", 0.2284, 0.4013, 0.7074], ["O", 0.6907, 0.6767, 0.7653], ["O", 0.737, 0.1736, 0.9112], ["O", 0.6949, 0.4732, 0.7977], ["O", 0.1739, 0.5277, 0.5642], ["O", 0.362, 0.1337, 0.9492], ["O", 0.811, 0.4121, 0.465], ["O", 0.2874, 0.6344, 0.8177], ["P", 0.5297, 0.941, 0.4732], ["O", 0.6517, 0.4062, 0.7218], ["O", 0.9378, 0.1631, 0.8721], ["O", 0.1749, 0.8735, 0.4644], ["O", 0.2518, 0.3536, 0.5284], ["O", 0.5013, 0.258, 0.6023], ["O", 0.138, 0.31, 0.7617], ["O", 0.7735, 0.8824, 0.9164], ["O", 0.2637, 0.1371, 0.7916], ["O", 0.9069, 0.3268, 0.9217], ["O", 0.1249, 0.4812, 0.8359], ["O", 0.6485, 0.5121, 0.8625], ["O", 0.3684, 0.4334, 0.5806], ["Si", 0.0812, 0.1064, 0.9464], ["O", 0.3333, 0.7881, 0.4224], ["O", 0.8746, 0.5059, 0.8729], ["P", 0.2123, 0.3806, 0.8491], ["O", 0.5382, 0.0601, 0.9149], ["P", 0.3563, 0.3422, 0.7088], ["O", 0.3298, 0.161, 0.4993], ["O", 0.8783, 0.5515, 0.7744], ["O", 0.7464, 0.6378, 0.4747], ["O", 0.4617, 0.2078, 0.4308], ["O", 0.0513, 0.2582, 0.699], ["P", 0.049, 0.7435, 0.693], ["P", 0.5884, 0.5869, 0.6476], ["O", 0.1341, 0.1319, 0.9067], ["O", 0.1562, 0.6182, 0.3966], ["O", 0.4342, 0.4602, 0.7112], ["O", 0.1264, 0.2738, 0.8499], ["P", 0.2279, 0.4122, 0.5702], ["O", 0.3962, 0.8995, 0.4772], ["O", 0.5938, 0.8176, 0.4736], ["Si", 0.1498, 0.6074, 0.8175], ["Si", 0.1995, 0.0198, 0.8053], ["Si", 0.6367, 0.131, 0.9388], ["O", 0.9845, 0.2869, 0.4442], ["O", 0.3281, 0.8762, 0.9873], ["O", 0.1119, 0.6462, 0.9058]]}, "definitions": "The barrier for holes is the channel's valence edge less the insulator's, and that for electrons is the insulator's conduction edge less the channel's. By our own rule, the glass's valence edge passes over one filled level for every 20 anions, which in oxides usually puts it 0.2 to 0.7 eV under the highest, and with nitrogen can put it further. Its conduction edge passes over up to as many empty levels that are spread over fewer than ten atoms.", "notes_on_the_results": {"why_null": "Most of this design's stacks have no gap, so charge can cross their interfaces and pin the line-up. The mean barriers are left null, as are those of each stack with no gap."}, "run_times": ["r²SCAN and HSE06 on the channel's crystal in our DFT code (8 atoms): 44 s on 16 vCPUs (Intel Xeon).", "melt, quench and vibrations of the glass with PET-MAD, 6 runs (114 atoms): 2,326 to 2,442 s each on 4 vCPUs (AMD EPYC).", "r²SCAN relaxation of the glass in our DFT code, 5 runs (114 atoms): 423 to 877 s each on 16 vCPUs (AMD EPYC, Intel Xeon).", "levels of the glass in our DFT code, once with HSE06 and twice with dielectric-dependent PBE0, 5 runs (114 atoms): 280 to 1,039 s each on 16 vCPUs (AMD EPYC, Intel Xeon).", "r²SCAN relaxation of the glass in our DFT code, with no result: 3,830 s on 16 vCPUs (AMD EPYC).", "melt and quench of the insulator on the channel with PET-MAD, 10 runs (238 atoms): 823 to 1,501 s each on 16 vCPUs (AMD EPYC, Intel Xeon).", "r²SCAN relaxation of the stack in our DFT code, 10 runs (238 atoms): 347 to 619 s each on 16 vCPUs (AMD EPYC, Intel Xeon)."]}